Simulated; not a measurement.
{"formula": "Zr2ZnC", "space_group": "Cmcm", "property": "relaxed structure and formation energy", "method": {"name": "r²SCAN", "program": "dft", "known_error": "On alloys and other crystals with few anions or none in our tests, it missed measured formation enthalpies by 0.05 eV per atom and volumes by 1.5% on average. Its competing phases and elements may have used any of our builds. Put on one zero, their energies agreed within 0.13 meV per atom in nine of ten, but about one magnetic run in fifty ended in another state."}, "notes": ["A learned potential took the relaxation's first steps, and DFT finished it. No distortion of lower symmetry was looked for, except any that an order of spins or orbitals brings, so the crystal may be unstable against one.", "The hull is built from a list of measured and predicted phases of these elements, in the same method. Most of those were relaxed by a learned potential and then loosely by DFT, which in a few left the potential's cell as it was.", "In our tests the cohesive energies of 22 transition metals missed by 0.4 eV per atom on average, and a compound carries its elements' errors in proportion.", "The states at the Fermi level are averaged over about 0.1 eV.", "A label such as Zr1 counts that element's sites, in the structure's order.", "The formation energy is relative to ω-Zr (lower in r²SCAN than its usual form), hcp Zn and graphite.", "Our list of phases has no other structure of this formula, so none was compared."], "values": {"formation_energy_eV_per_atom": -0.687, "energy_above_hull_meV_per_atom": 11, "cohesive_energy_eV_per_atom": 5.8, "band_gap_eV": 0.0, "states_at_fermi_level_per_eV_per_atom": 0.37, "unenhanced_sommerfeld_coefficient_mJ_per_K2_per_mol_of_atoms": 0.88, "density_g_per_cm3": 6.6, "volume_Å3_per_atom": 16.35, "magnetic_order": "none", "dimensions_of_bonding": 3, "is_polar": false, "nearest_neighbours_Å": {"Zr–C": 2.27, "Zn–Zn": 2.68}, "neighbours": {"Zr1": "2 C at 2.27 Å (93° apart), 6 Zn (2 at 3.02 and 4 at 3.04 Å) and 7 Zr (1 at 3.19, 2 at 3.31 and 4 at 3.35 Å)", "Zr2": "4 C (2 at 2.30 and 2 at 2.32 Å), 1 Zn at 2.93 Å and 11 Zr at 3.15 to 3.35 Å", "Zn": "4 Zn (2 at 2.68 and 2 at 3.31 Å) and 7 Zr (1 at 2.93, 2 at 3.02 and 4 at 3.04 Å)", "C": "6 Zr (2 at 2.27, 2 at 2.30 and 2 at 2.32 Å) [CZr₆ octahedron, angles 86 to 94°]"}, "lowest_mixture_of_other_formulas": [{"formula": "Zr3Zn3C", "space_group": "Fd-3m", "share_of_atoms": 0.583, "formation_energy_eV_per_atom": -0.565, "structure_is_from": "the Materials Project"}, {"formula": "Zr3C2", "space_group": "Fddd", "share_of_atoms": 0.417, "formation_energy_eV_per_atom": -0.885, "structure_is_from": "OQMD"}], "energy_above_that_mixture_meV_per_atom": 11}, "structure": {"cell": {"a": 3.313, "b": 17.267, "c": 4.573}, "sites": [["Zr", "4c", 0, 0.1056, 0.25], ["Zr", "4c", 0, 0.2901, 0.25], ["Zn", "4c", 0, 0.4596, 0.25], ["C", "4c", 0, 0.6959, 0.25]], "relaxed_in": "r²SCAN", "before_relaxation": {"source": "a calculated one, made by putting other elements into a structure from the Materials Project or the Crystallography Open Database and relaxing it with the learned potential PET-OMat", "space_group": "Cmcm", "cell": {"a": 3.311, "b": 17.148, "c": 4.61}, "sites": [["Zr", "4c", 0, 0.1033, 0.25], ["Zr", "4c", 0, 0.2893, 0.25], ["Zn", "4c", 0, 0.4581, 0.25], ["C", "4c", 0, 0.696, 0.25]]}}, "notes_on_the_results": {"notes": ["Through its 2 C, Zr1 shares an edge with 1 Zr, and corners with 8 Zr (Zr–C–Zr 93 to 179°). Through its 4 C, Zr2 shares edges with 5 Zr, and corners with 10 Zr (Zr–C–Zr 91 to 179°). That count leaves out Zn.", "The relaxed crystal is itself among the listed phases, one from Alexandria.", "No lower state came from starting with parallel spins."]}, "run_times": {"relaxation_and_ground_state": ["The learned potential PET-MAD, first guess at the structure, which DFT may not use (8 atoms): 12 s on 4 vCPUs (AMD EPYC).", "r²SCAN single point, 5 runs (8 atoms): from 9 s (336 k-points, light settings) to 17 s (336 k-points, spin-polarised, light settings) on 4 vCPUs (AMD EPYC), summing to 68 s.", "r²SCAN relaxation, 2 runs (8 atoms): 9 s (336 k-points, 6 steps) and 14 s (630 k-points, 4 steps) on 16 vCPUs (AMD EPYC).", "r²SCAN single point with band energies (8 atoms, 384 k-points, bands at 291 k-points): 8 s on 16 vCPUs (AMD EPYC).", "Together these used 14 vCPU-minutes."]}}